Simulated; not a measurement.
{"formula": "LaAlO3", "space_group": "R-3c", "property": "a calculation that gave no result", "of": {"calculation": "a search for hops in a learned potential", "settings": {"ion": "O", "by": "interstitial"}}, "method": {"name": "a search for hops in a learned potential, for the crystal as relaxed in r²SCAN", "program": "UPET 0.3.1, and the DFT code"}, "notes": ["The remaining notes are on the crystal's structure and ground state.", "The gap in r²SCAN is typically 20 to 30% too narrow, by our tests."], "structure": {"cell": {"a": 5.368, "c": 13.11}, "sites": [["La", "6a", 0, 0, 0.25], ["Al", "6b", 0, 0, 0], ["O", "18e", 0.4704, 0, 0.25]], "relaxed_in": "r²SCAN", "starting_structure": "a measured one from the Crystallography Open Database"}, "ground_state": {"method": "r²SCAN", "program": "dft", "energy_above_hull_meV_per_atom": 0, "magnetic_order": "none"}, "notes_on_the_results": {"notes": ["No barrier is given for interstitial O, since the search in the learned potential failed to reach the saddle of a hop that may decide the barrier, and a second search, in PET-OMat, gave no sound path either. So DFT had no sound path to calculate. The search ran in the learned potential PET-MAD, in a supercell of 80 atoms that repeats every 10.7 Å, with the crystal's lattice held. The interstitial and its saddles were then relaxed again in a cell of 320 atoms (15.2 Å), whose energies are given. The potential has no notion of charge. The interstitial can rest in several forms. Form A is at (0.04, 0.21, 0.09), with 1 Al at 1.80 Å and 1 O at 1.43 Å. Form B, which is 0.06 eV higher, is at (0.01, 0.57, 0.21), with 1 Al at 1.80 Å and 1 O at 1.43 Å. Form C, which is 0.05 eV higher, is at (0.41, 0.02, 0.29), with 1 Al at 1.81 Å and 1 O at 1.44 Å. Energies are counted from the interstitial's lowest form. The interstitial's lowest hops are one from form A to form A, in which 2 atoms move together, by 0.76 and 0.76 Å, with its saddle at 0.35 eV in the smaller cell; one from form B to form B, in which 2 atoms move together, by 0.77 and 0.77 Å, at 0.41 eV in the smaller cell; one from form C to form C, of 0.70 Å, at 0.44 eV; one from form B to form B, in which 2 atoms move together, by 1.93 and 0.77 Å, at 0.82 eV in the smaller cell; one from form A to form A, in which 2 atoms move together, by 1.96 and 0.76 Å, at 0.82 eV in the smaller cell. A saddle that is given only for the smaller cell couldn't be followed into the larger. Of 40 candidate hops, 13 were followed to a saddle, and 7 of those proved to be several hops in a row. As the potential relaxes them, without DFT, the hops that it followed to a saddle cross the crystal in all three directions at 0.82 eV, which is at best an upper limit. That figure doesn't count as a value. Halfway along, and roughly relaxed by the potential in the smaller cell, 2 hops whose saddles weren't reached lie at 0.09 eV and 0.25 eV. The search broke down there, so that is no result. Every barrier, place, length and energy here, but the perfect crystal's, comes from structures that the learned potential relaxed and DFT didn't. Fixed settings of the search for hops, unless a run says otherwise: BFGS relaxes the defect's forms to 0.015 eV/Å or for 150 steps, whichever comes first. A band starts with 5 to 9 images between its ends, and has springs of 1 eV/Å² and the improved tangent. FIRE moves it to 0.3 eV/Å or for 25 steps, and then, with its top image climbing and looser limits for the others, to 0.04 eV/Å or for 80 steps. A band that passes a resting place is split there. A top image that hasn't settled is then moved on its own, by BFGS. A hop is given up if its ends relax to other places, if over 0.12 eV/Å is left on its top image, or if an atom jumps over 2.2 Å between images. In a larger cell BFGS relaxes each form and saddle to 0.01 eV/Å or for 110 steps, with a saddle kept from moving along its band. Any band still running 120 minutes into the search is stopped, and so is any relaxation at 180 minutes. Within one search, any second potential only recalculates the energies, with no atom moved, and its figures aren't given here."]}, "run_times": {"this_calculation": ["The learned potential PET-MAD, relaxations and nudged elastic bands for an interstitial's hops (81 atoms, at least 13 paths, minima and saddles relaxed again with 321 atoms): 2.2 h on 16 vCPUs (AMD EPYC).", "The learned potential PET-OMat, relaxations and nudged elastic bands for an interstitial's hops (81 atoms, at least 6 paths, minima and saddles relaxed again with 321 atoms): 45 min on 16 vCPUs (AMD EPYC).", "Together these used 47 vCPU-hours."]}}